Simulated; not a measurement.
{"formula": "Co4B2S6O25", "space_group": "P-1", "property": "electronic permittivity and Born charges", "method": {"name": "HSE06 perturbation theory, with the ions held, on the structure from r²SCAN+U (U = 2.3 eV on Co), in its magnetic order", "program": "dft", "known_error": "In our tests of HSE06 on 15 magnetic insulators, beside four in which it gave no value or didn't finish, the electronic permittivity was typically 6% from the measured one, and no crystal's mean error was much over 10%, except in two compounds of Eu, whose values were 20 and 51% too high."}, "notes": ["The indices and the reflectance, at normal incidence, hold well below the gap and above the vibrations, and the polarisability is by Clausius and Mossotti's relation. A single permittivity is a mean over directions, and the single index and the reflectance follow from the mean electronic permittivity. The principal indices are listed lowest first, and the birefringence is their spread.", "Tensors have x along a and y in the plane of a and b, and a Born tensor is that of the atom at its site's listed position, with a row for each direction of the field. An element's sites are numbered in the structure's order.", "The structure's stability wasn't tested in HSE06.", "The remaining notes are on the crystal's structure and ground state.", "The crystal's structure is within 0.1 Å of space group P-3.", "In our tests on oxides, the gap in r²SCAN with a U missed measured ones by 0.5 eV on average, and was about as often too wide as too narrow.", "r²SCAN+U can choose the wrong magnetic order, or give one to a crystal that really has none.", "With a U, an order of the d orbitals can distort a crystal far more than it really does."], "structure": {"cell": {"a": 7.583, "b": 7.963, "c": 8.014, "alpha": 60.22, "beta": 89.96, "gamma": 89.93}, "sites": [["Co", "2i", 0.0493, 0.6663, 0.6654], ["Co", "2i", 0.4459, 0.6665, 0.6652], ["B", "2i", 0.1779, 0.9993, 0.9997], ["S", "2i", 0.2514, 0.0421, 0.3087], ["S", "2i", 0.2514, 0.3081, 0.6486], ["S", "2i", 0.2511, 0.6458, 0.0411], ["O", "1a", 0, 0, 0], ["O", "2i", 0.0902, 0.5785, 0.1552], ["O", "2i", 0.0911, 0.1577, 0.2618], ["O", "2i", 0.0908, 0.2601, 0.5814], ["O", "2i", 0.2478, 0.5142, 0.6015], ["O", "2i", 0.248, 0.6001, 0.882], ["O", "2i", 0.2478, 0.8813, 0.5123], ["O", "2i", 0.2591, 0.1927, 0.8658], ["O", "2i", 0.2586, 0.8645, 0.9404], ["O", "2i", 0.2596, 0.9405, 0.1917], ["O", "2i", 0.4114, 0.155, 0.2712], ["O", "2i", 0.4123, 0.2693, 0.575], ["O", "2i", 0.4117, 0.5718, 0.1532]], "relaxed_in": "r²SCAN+U (U = 2.3 eV on Co)", "starting_structure": "a calculated one from the Open Quantum Materials Database"}, "values": {"electronic_permittivity": 2.71, "refractive_index": 1.65, "principal_refractive_indices": [1.642, 1.649, 1.649], "birefringence": 0.007, "reflectance_below_the_gap": 0.06, "electronic_polarisability_Å3_per_formula_unit": 36.4, "electronic_permittivity_tensor": [[2.72, 0, 0], [0, 2.7, -0.01], [0, -0.01, 2.72]], "born_charges_e": [{"site": "Co1", "mean": 2.49, "tensor": [[2.62, 0.02, 0], [0.04, 2.42, 0.2], [-0.01, -0.19, 2.44]]}, {"site": "Co2", "mean": 2.53, "tensor": [[2.78, -0.03, 0], [-0.04, 2.39, 0.18], [0.01, -0.18, 2.42]]}, {"site": "B", "mean": 2.94, "tensor": [[2.93, 0, 0], [0, 2.94, 0.58], [0, -0.59, 2.95]]}, {"site": "S1", "mean": 3.89, "tensor": [[3.66, 0.29, 0.21], [0.05, 4.01, -0.64], [0, 0.36, 4.0]]}, {"site": "S2", "mean": 3.91, "tensor": [[3.71, 0.03, -0.36], [-0.02, 4.1, -0.45], [-0.06, 0.57, 3.91]]}, {"site": "S3", "mean": 3.91, "tensor": [[3.72, -0.33, 0.15], [-0.03, 3.91, -0.44], [0.05, 0.52, 4.1]]}, {"site": "O1", "mean": -1.77, "tensor": [[-3.17, 0.01, 0], [0.01, -1.06, -0.12], [0, 0.12, -1.07]]}, {"site": "O2", "mean": -1.47, "tensor": [[-1.8, -0.17, 0.69], [-0.34, -1.07, 0.34], [0.84, 0.2, -1.55]]}, {"site": "O3", "mean": -1.46, "tensor": [[-1.78, 0.66, -0.2], [0.85, -1.66, 0.15], [-0.11, 0, -0.95]]}, {"site": "O4", "mean": -1.47, "tensor": [[-1.79, -0.49, -0.49], [-0.54, -1.19, -0.27], [-0.73, -0.38, -1.42]]}, {"site": "O5", "mean": -1.63, "tensor": [[-1.28, -0.02, 0.04], [0.02, -2.74, 0.11], [0.02, -0.04, -0.86]]}, {"site": "O6", "mean": -1.65, "tensor": [[-1.28, 0.05, 0.01], [0.01, -1.41, -0.75], [-0.03, -0.85, -2.26]]}, {"site": "O7", "mean": -1.66, "tensor": [[-1.28, -0.02, -0.04], [-0.03, -1.34, 0.82], [0.01, 0.72, -2.35]]}, {"site": "O8", "mean": -1.66, "tensor": [[-0.97, -0.25, 0.4], [-0.2, -1.26, 0.61], [0.31, 0.6, -2.74]]}, {"site": "O9", "mean": -1.66, "tensor": [[-0.97, 0.47, 0.02], [0.36, -2.9, 0.33], [0.02, 0.34, -1.11]]}, {"site": "O10", "mean": -1.65, "tensor": [[-0.97, -0.22, -0.42], [-0.16, -1.82, -0.94], [-0.33, -0.94, -2.17]]}, {"site": "O11", "mean": -1.48, "tensor": [[-1.89, -0.79, 0.13], [-0.91, -1.64, 0.16], [0.06, 0.01, -0.93]]}, {"site": "O12", "mean": -1.5, "tensor": [[-1.9, 0.49, 0.64], [0.53, -1.18, -0.28], [0.81, -0.39, -1.4]]}, {"site": "O13", "mean": -1.5, "tensor": [[-1.91, 0.29, -0.77], [0.41, -1.04, 0.34], [-0.88, 0.19, -1.55]]}]}, "ground_state": {"method": "r²SCAN+U", "program": "dft", "energy_above_hull_meV_per_atom": 0, "magnetic_order": "ferrimagnetic"}, "notes_on_the_results": {"notes": ["The remaining notes are on the crystal's structure and ground state.", "The crystal's relaxation began in space group P-3 with 37 atoms in the primitive cell, and didn't keep that symmetry.", "Its opposed Co moments are equal, as in an antiferromagnet, and it counts as ferrimagnetic only because no symmetry relates their sites."]}, "run_times": {"this_property": ["HSE06 single point (37 atoms, 8 k-points, spin-polarised): 11 min on 16 vCPUs (Intel Xeon).", "HSE06 DFPT permittivity and Born charges with their ground state (37 atoms, 8 k-points, further k-points of its own for the field's response, spin-polarised): 9.5 min on 32 vCPUs (AMD EPYC).", "Together these used 8.1 vCPU-hours."]}}